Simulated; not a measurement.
{"film": "amorphous In–Ga–Zn oxide (In:Ga:Zn = 3:1:1)", "defect": "one added H", "series": "Added H atoms in amorphous In–Ga–Zn oxide (In:Ga:Zn = 3:1:1), from site to site", "method": "Plane-wave PAW DFT in our DFT code, at the one k-point (¼, ¼, ¼) and at the film's own fixed lattice. r²SCAN found the structures, with the middle of a smooth cutoff at 330 eV in the searches and then at 540 eV. HSE06, DD-PBE0 and HISS are single points at those structures, at 510 eV. DD-PBE0 has 1/ε∞ = 0.26 of exact exchange, by the film's calculated ε∞, and HISS is a double range-separated hybrid. An even number of electrons was relaxed without spin, and then tested for a lower magnetic state in r²SCAN, but in the hybrids only at saddles with a narrow gap. \"HSE06, relaxed\" is no single point, but has each structure converged again in HSE06. At each charge DFT relaxed starting structures about the site, and for a full shell that stayed there a learned potential proposed more. The lowest form at the site was taken, which needn't be the lowest in the cell. Where hops were searched, it then settled, step by step, into any lower minimum that it reaches with its electrons kept, either over less than 0.2 eV or, if that minimum is no hop away, by a way no higher than its lowest hop. Values are for the settled form unless they say otherwise. H was searched throughout one sphere, of radius 3.5 Å about an O, so its forms lie at different places. At +1 it's a hydroxyl. At −1 it was searched as H⁻ on metal, and separately as a hydroxyl beside two electrons that metals trap within 4.2 Å of the H, and a level takes the lower of those in each method unless it says otherwise. That second search mostly began by drawing two metals together as the O between them made way. It had no learned potential, hops or settling, so how fast its form arises is unknown, and charge 0 wasn't started from it. A hop moves an O or H by over 1.5 Å to another site, or changes what an H is bonded to. It keeps any trapped electrons at every minimum and saddle on its way, and in r²SCAN has a barrier back of at least 0.15 eV. Its barrier is r²SCAN's highest saddle over the start, with no zero-point energy or correction for images. Where it has several, those within 0.1 eV of that one were tested too, and some lower ones, as where its prefactor is large. Its rate adds the waiting time over any of them that lengthens the wait by a quarter or more in some method. An untested one may still be the slowest. A rate is along that one way, and counts no time in any minimum but the start. A hop's end may fall further. A single hop may be undone, so these aren't the activation energies of diffusion. Climbing-image nudged elastic bands (NEBs) ran towards the likeliest neighbouring minima. A saddle was sought at each hump, and any that converged was relaxed down both sides, until saddles, or NEBs with no hump, joined the two ends, or a few rounds had run. The lowest hops found are given, with each sort of end in turn. Rates are from harmonic transition-state theory with quantum modes and no thermal expansion, times Skodje and Truhlar's tunnelling factor for a parabolic barrier. A prefactor is one saddle's rate divided by exp(−barrier/kT), so it includes the zero-point energy, which the barrier leaves out. Every method's rate has r²SCAN's prefactor, in which any other mode within 15 cm⁻¹ of zero counts as 15. The modes are the whole cell's, at the lower cutoff. Structures and charges are r²SCAN's. In, Ga and Zn count as bonded to O within 2.65, 2.35 and 2.5 Å, and to H within 2.45, 2.2 and 2.25. A bond to O is broken or made if it passes that by 0.15 Å on both sides. Coordinates are in Å from the O, the vacant site, the H or the middle of two H.", "film's_making": "The film is modelled by 8 cubic, periodic and stoichiometric cells of 168 atoms, with no surface and no hydrogen of their own. A learned potential cooled each from a melt, at 10 K/ps from 1,900 to 700 K, at no pressure. r²SCAN relaxed the cells to zero pressure, though a cube keeps a shear stress of about 1 GPa, and aged them: it put a vacancy (neutral, and +2) or a proton at each O, or a hydride beside each metal atom, relaxed, undid that and relaxed again, and kept any form that was over 0.04 eV lower with no O–O or metal–metal bond. A wider search can still find lower ones. A sputtered or ALD film isn't made so, and its structure may differ.", "known_errors": "At 34 sites r²SCAN's search was repeated with twice the effort and another seed. Of their 50 lowest barriers, 37 stayed within 0.05 eV. The rest moved by a median of 24%, and three several-fold, mostly as the defect began in another form. At the full cutoff and with opposite finite differences, 12 hops' r²SCAN prefactors moved by 0.08 of a decade (root mean square; 20%), but the harmonic approximation itself wasn't tested. Converged again in cells eight times as large, in r²SCAN at the lower cutoff, 61 barriers moved by 0.10 eV (root mean square; 12% of their mean), and most where the defect rearranges the film widely. Nine more had saddles whose filled level lay over r²SCAN's conduction edge or within 0.3 eV of it, and at least four of those ionised. Even with their electrons kept at the defect, the nine fell by 25% on average (17% in HSE06 at those structures), and two by over 75%. At the same structures, 31 r²SCAN barriers differed in VASP by 0.05 eV (root mean square; 6%). Against the RPA at the same structures, 36 barriers of defects with H were on average 12% lower in r²SCAN, and 7 to 8% in HSE06 and DD-PBE0, while HISS's scattered by 12%. For 24 of bare vacancies, the root mean square difference was 5% in HSE06 and DD-PBE0, 10% in r²SCAN and 14% in HISS. ", "lab_check": "We found no measurement of single hops in a film, or of H⁻'s, so only H⁺'s long-range diffusion was tested. For H⁺ in crystalline In₂O₃, HSE06's diffusivity at 450 °C was 6 times the measured one, within our bar of 30 times, but its activation energy was 44% (0.21 eV) too high, which misses our bar of 25%. In amorphous InGaZnO₄, HSE06's diffusivity (a geometric mean of eight cells) was off from four measured ones by a factor of 12 (from the logarithms' root mean square), within the bar of 30, being about 12 times too low at 100 °C and 19 times too high at 400. Its activation energy was 54% (0.44 eV) over the slope through those four, which misses the bar of 25%, and the other methods' were 46 to 68% over. The search was widened after the first comparison, in which HSE06 had a factor of 14 and 61%. The four are from one study, by way of a later paper's figure, of films rich in H whose ratio we took to be 1:1:1, and don't lie on one line: deuterium's slope up to 200 °C is 0.89 eV, and H's from 300 °C is 1.29. In crystalline ZnO, where we set no bar as measured slopes disagree, HSE06's diffusivity at 300 °C was about 85 times two measured ones, which traps may lower. Models of films' anneals and transistors' drift that were built on like calculations have missed their tests against measurements.", "cell": {"atoms": "In42 Ga14 Zn14 O98", "side_Å": 13.07, "film's_density_g/cm³": 6.27}, "site": "cell 5, site 99, an O that was chosen at random, apart from its cell's others", "charges": [{"charge": "+1", "start": {"hydrogen_is": "a hydroxyl", "hydrogen": [{"nearest_O_Å": 1.003, "next_O_Å": 1.63, "between_those_O_Å": 2.61, "nearest_O's_metals": "In at 2.20 Å (5 O), In at 2.22 Å (5 O), In at 2.40 Å (6 O)", "Bader_charge_e": 0.63}]}, "search": "13 relaxations at neighbouring places, 14 NEBs and 17 saddles", "hops": [{"hop": "the proton moves to another O", "saddles_on_the_way": 2, "at_the_highest": "H turns on its O", "H_moves_Å": [3.94], "film's_change": {"furthest_move": "O by 1.05 Å", "move_over_0.5_Å": "2 O", "bonds_broken": "1 In–O and 1 Zn–O", "bonds_made": "2 Zn–O"}, "saddle": {"its_unstable_mode_moves_most": "H", "hydrogen": [{"nearest_O_Å": 0.964, "next_O_Å": 1.99, "between_those_O_Å": 2.81, "nearest_O's_metals": "Zn at 2.18 Å (4 O), In at 2.19 Å (5 O), In at 2.23 Å (5 O), In at 2.53 Å (6 O)", "Bader_charge_e": 0.57}], "atoms_within_3.5_Å_of_the_moving_H_xyz": "H 0.00 0.00 0.00; O 0.79 0.02 0.55; O -1.32 -1.27 -0.78; Ga -1.96 0.52 -0.69; In 0.80 -1.67 -1.34; O -1.72 1.20 0.98; O -0.78 1.29 -1.88; In 0.19 1.81 1.73; Zn 0.65 -1.72 1.84; In 2.93 0.50 0.46; O 1.30 -2.70 0.38; O -0.92 -1.02 2.69; O 2.77 -0.47 -1.42; O 2.11 1.33 2.33; O 0.75 -0.84 -3.29; O 1.55 2.35 -2.05", "imaginary_wavenumber_cm⁻¹": 504}, "end": {"hydrogen_is": "a hydroxyl", "hydrogen": [{"nearest_O_Å": 0.979, "next_O_Å": 1.85, "between_those_O_Å": 2.73, "nearest_O's_metals": "Zn at 1.96 Å (4 O), In at 2.13 Å (5 O), In at 2.53 Å (6 O)", "Bader_charge_e": 0.61}]}, "end_over_the_start_eV": {"r²SCAN": 0.17, "HSE06": 0.14, "DD-PBE0": 0.13, "HISS": 0.05, "HSE06, relaxed": 0.16}, "barrier_eV": {"r²SCAN": 1.09, "HSE06": 1.05, "DD-PBE0": 1.04, "HISS": 0.96, "HSE06, relaxed": 1.06}, "barrier's_range_across_methods": {"eV": 0.12, "percent_of_their_mean": 12}, "zero-point_change_eV": 0.0, "other_saddles_that_slow_it": [{"over_r²SCAN's_highest_eV": {"r²SCAN": -0.18, "HSE06": -0.07, "DD-PBE0": -0.06, "HISS": 0.07}, "imaginary_wavenumber_cm⁻¹": 1116, "zero-point_change_eV": -0.12, "prefactor_THz": {"100 °C": 430.0, "250 °C": 120.0, "400 °C": 67.0}}], "rates": {"100 °C": {"prefactor_THz": 10.0, "log10_of_the_rate_per_second": {"r²SCAN": -1.6, "HSE06": -1.1, "DD-PBE0": -1.1, "HISS": 0.0, "HSE06, relaxed": -1.3}, "range_in_decades": 1.6, "H's_rate_over_D's": 1.4}, "250 °C": {"prefactor_THz": 12.0, "log10_of_the_rate_per_second": {"r²SCAN": 2.6, "HSE06": 3.0, "DD-PBE0": 3.0, "HISS": 3.6, "HSE06, relaxed": 2.9}, "range_in_decades": 1.0, "H's_rate_over_D's": 1.3}, "400 °C": {"prefactor_THz": 13.0, "log10_of_the_rate_per_second": {"r²SCAN": 5.0, "HSE06": 5.3, "DD-PBE0": 5.3, "HISS": 5.7, "HSE06, relaxed": 5.2}, "range_in_decades": 0.7, "H's_rate_over_D's": 1.3}}, "notes": ["Its rates, and H's over D's (in r²SCAN), count the other saddle given too, while the barrier and the prefactor beside them are those of r²SCAN's highest alone. A height over it is from single points at both saddles, as the search left them, with spin tested only at a narrow gap. Relaxed HSE06 takes HSE06's."]}, {"hop": "the proton moves to another O", "saddles_on_the_way": 2, "H_moves_Å": [3.64], "film's_change": {"furthest_move": "O by 1.07 Å", "move_over_0.5_Å": "2 O and 1 Zn", "bonds_broken": "1 Zn–O", "bonds_made": "2 Zn–O"}, "saddle": {"its_unstable_mode_moves_most": "H", "hydrogen": [{"nearest_O_Å": 1.216, "next_O_Å": 1.25, "between_those_O_Å": 2.4, "nearest_O's_metals": "Ga at 1.86 Å (4 O), In at 2.21 Å (5 O), In at 2.26 Å (6 O)", "Bader_charge_e": 0.6}], "atoms_within_3.5_Å_of_the_moving_H_xyz": "H 0.00 0.00 0.00; O -0.97 0.71 0.16; O 1.20 -0.23 -0.25; In 0.83 1.70 0.96; Ga -1.39 0.25 -1.60; O -0.38 -1.24 1.98; O -0.90 -1.54 -1.60; Zn 1.23 -1.89 1.10; In 1.22 -1.74 -2.00; In -1.90 0.44 2.21; O -0.27 1.12 -2.73; O 2.68 1.15 1.60; O -0.54 2.18 2.51; In 3.35 0.25 -0.29; O 1.82 -2.88 -0.37", "imaginary_wavenumber_cm⁻¹": 1098}, "end": {"hydrogen_is": "a hydroxyl", "hydrogen": [{"nearest_O_Å": 1.049, "next_O_Å": 1.49, "between_those_O_Å": 2.48, "nearest_O's_metals": "Ga at 1.88 Å (4 O), In at 2.28 Å (5 O), In at 2.30 Å (5 O)", "Bader_charge_e": 0.62}]}, "end_over_the_start_eV": {"r²SCAN": 0.54, "HSE06": 0.53, "DD-PBE0": 0.53, "HISS": 0.5, "HSE06, relaxed": 0.54}, "barrier_eV": {"r²SCAN": 1.29, "HSE06": 1.24, "DD-PBE0": 1.25, "HISS": 1.19, "HSE06, relaxed": 1.26}, "barrier's_range_across_methods": {"eV": 0.11, "percent_of_their_mean": 8}, "zero-point_change_eV": -0.07, "rates": {"100 °C": {"prefactor_THz": 100.0, "log10_of_the_rate_per_second": {"r²SCAN": -3.4, "HSE06": -2.8, "DD-PBE0": -2.8, "HISS": -2.0, "HSE06, relaxed": -3.0}, "range_in_decades": 1.4, "H's_rate_over_D's": 5.0}, "250 °C": {"prefactor_THz": 35.0, "log10_of_the_rate_per_second": {"r²SCAN": 1.1, "HSE06": 1.5, "DD-PBE0": 1.5, "HISS": 2.1, "HSE06, relaxed": 1.4}, "range_in_decades": 1.0, "H's_rate_over_D's": 2.9}, "400 °C": {"prefactor_THz": 21.0, "log10_of_the_rate_per_second": {"r²SCAN": 3.6, "HSE06": 4.0, "DD-PBE0": 4.0, "HISS": 4.4, "HSE06, relaxed": 3.9}, "range_in_decades": 0.8, "H's_rate_over_D's": 2.2}}}, {"hop": "the proton moves to another O", "saddles_on_the_way": 2, "H_moves_Å": [3.84], "film's_change": {"furthest_move": "O by 0.97 Å", "move_over_0.5_Å": "2 O", "bonds_broken": "1 Zn–O", "bonds_made": "1 Zn–O"}, "saddle": {"its_unstable_mode_moves_most": "H", "hydrogen": [{"nearest_O_Å": 1.189, "next_O_Å": 1.28, "between_those_O_Å": 2.42, "nearest_O's_metals": "Ga at 1.94 Å (4 O), In at 2.16 Å (4 O), In at 2.41 Å (6 O)", "Bader_charge_e": 0.6}], "atoms_within_3.5_Å_of_the_moving_H_xyz": "H 0.00 0.00 0.00; O -0.82 -0.47 -0.72; O 1.09 0.60 0.30; Ga -1.46 1.36 -0.82; In 1.44 -0.87 -1.43; Zn 1.19 -0.97 1.75; O -1.36 1.99 0.88; O -0.43 -0.29 2.59; O 1.82 -1.99 0.28; O -0.32 2.09 -2.03; In 0.58 2.46 1.51; In -2.47 -1.69 -1.42; In 3.26 1.19 0.38", "imaginary_wavenumber_cm⁻¹": 1113}, "end": {"hydrogen_is": "a hydroxyl", "hydrogen": [{"nearest_O_Å": 0.975, "next_O_Å": 2.3, "between_those_O_Å": 3.24, "nearest_O's_metals": "Ga at 1.98 Å (4 O), In at 2.19 Å (4 O), In at 2.52 Å (6 O)", "Bader_charge_e": 0.59}]}, "end_over_the_start_eV": {"r²SCAN": 0.57, "HSE06": 0.58, "DD-PBE0": 0.58, "HISS": 0.56, "HSE06, relaxed": 0.59}, "barrier_eV": {"r²SCAN": 1.31, "HSE06": 1.34, "DD-PBE0": 1.35, "HISS": 1.38, "HSE06, relaxed": 1.35}, "barrier's_range_across_methods": {"eV": 0.07, "percent_of_their_mean": 5}, "zero-point_change_eV": -0.11, "rates": {"100 °C": {"prefactor_THz": 550.0, "log10_of_the_rate_per_second": {"r²SCAN": -3.0, "HSE06": -3.4, "DD-PBE0": -3.6, "HISS": -3.9, "HSE06, relaxed": -3.6}, "range_in_decades": 1.0, "H's_rate_over_D's": 5.3}, "250 °C": {"prefactor_THz": 140.0, "log10_of_the_rate_per_second": {"r²SCAN": 1.5, "HSE06": 1.2, "DD-PBE0": 1.1, "HISS": 0.8, "HSE06, relaxed": 1.1}, "range_in_decades": 0.7, "H's_rate_over_D's": 3.0}, "400 °C": {"prefactor_THz": 79.0, "log10_of_the_rate_per_second": {"r²SCAN": 4.1, "HSE06": 3.8, "DD-PBE0": 3.8, "HISS": 3.5, "HSE06, relaxed": 3.8}, "range_in_decades": 0.5, "H's_rate_over_D's": 2.3}}}]}, {"charge": "−1", "start": {"hydrogen_is": "H on metal", "hydrogen": [{"nearest_O_Å": 2.532, "its_metals": "In at 1.89 Å (5 O), In at 2.20 Å (5 O)", "Bader_charge_e": -0.48}]}, "search": "43 relaxations at neighbouring places, 20 NEBs and 32 saddles", "ionising": "It can give electrons to the conduction band, as it becomes a hydroxyl. In r²SCAN the lowest such way found has its top 1.04 eV over the start. That is only an upper bound, and has no rate, since the band lies well over its true edge at this k-point.", "hops": [{"hop": "from H on metal to a hydroxyl", "saddles_on_the_way": 1, "H_moves_Å": [2.53], "film's_change": {"furthest_move": "Zn by 0.83 Å", "move_over_0.5_Å": "2 Zn and 1 O", "bonds_broken": "1 In–O and 1 Zn–O", "bonds_made": "2 Zn–O"}, "saddle": {"its_unstable_mode_moves_most": "H", "hydrogen": [{"nearest_O_Å": 1.556, "its_metals": "In at 1.82 Å (4 O)", "Bader_charge_e": -0.09}], "atoms_within_3.5_Å_of_the_moving_H_xyz": "H 0.00 0.00 0.00; O -1.22 -0.58 0.78; In 1.23 -0.12 -1.33; Zn -1.83 1.16 1.22; O -0.11 1.74 2.07; In -2.00 -1.71 -0.85; O -2.09 0.23 -1.99; O 2.77 0.98 -0.19; In 1.62 2.43 0.76; O -0.19 -1.87 -2.39; In -1.07 -1.96 2.42; O 2.32 -1.98 -1.29; O 0.83 0.76 -3.22", "imaginary_wavenumber_cm⁻¹": 688}, "end": {"hydrogen_is": "a hydroxyl", "hydrogen": [{"nearest_O_Å": 0.981, "next_O_Å": 2.46, "between_those_O_Å": 2.77, "nearest_O's_metals": "Zn at 1.99 Å (4 O), In at 2.25 Å (6 O), In at 2.28 Å (6 O)", "Bader_charge_e": 0.51}], "trapped_electrons": {"of_the_highest_filled_level": "In with 4 O has 17% (and gains 0.69 e), In with 5 O has 9% (and gains 0.25 e)", "closest_of_those_metals": "In–In at 3.09 Å, against 3.51 in the perfect film"}}, "end_over_the_start_eV": {"r²SCAN": 0.01, "HSE06": -0.02, "DD-PBE0": 0.0, "HISS": 0.19, "HSE06, relaxed": -0.03}, "barrier_eV": {"r²SCAN": 0.98, "HSE06": 0.99, "DD-PBE0": 1.01, "HISS": 1.11, "HSE06, relaxed": 0.99}, "barrier's_range_across_methods": {"eV": 0.13, "percent_of_their_mean": 12}, "zero-point_change_eV": -0.05, "rates": {"100 °C": {"prefactor_THz": 71.0, "log10_of_the_rate_per_second": {"HSE06": 0.5, "DD-PBE0": 0.3, "HISS": -1.1, "HSE06, relaxed": 0.5}, "range_in_decades": 1.6, "H's_rate_over_D's": 1.8}, "250 °C": {"prefactor_THz": 49.0, "log10_of_the_rate_per_second": {"HSE06": 4.2, "DD-PBE0": 4.0, "HISS": 3.0, "HSE06, relaxed": 4.2}, "range_in_decades": 1.2, "H's_rate_over_D's": 1.5}, "400 °C": {"prefactor_THz": 42.0, "log10_of_the_rate_per_second": {"HSE06": 6.2, "DD-PBE0": 6.1, "HISS": 5.3, "HSE06, relaxed": 6.2}, "range_in_decades": 0.9, "H's_rate_over_D's": 1.4}}, "notes": ["At the saddle, in r²SCAN, the highest filled level lies over the conduction edge or within 0.3 eV of it, so in a larger cell the band may take its electrons.", "At the end, in r²SCAN, the highest filled level lies over the conduction edge or within 0.3 eV of it, so in a larger cell the band may take its electrons."]}, {"hop": "H moves among the metals", "saddles_on_the_way": 1, "H_moves_Å": [3.08], "film's_change": {"furthest_move": "Ga by 1.13 Å", "move_over_0.5_Å": "1 Ga and 1 O", "bonds_broken": "1 Ga–O", "bonds_made": "1 In–O and 1 Ga–O"}, "saddle": {"its_unstable_mode_moves_most": "H", "hydrogen": [{"nearest_O_Å": 2.539, "its_metals": "In at 1.83 Å (4 O)", "Bader_charge_e": -0.43}], "atoms_within_3.5_Å_of_the_moving_H_xyz": "H 0.00 0.00 0.00; In -1.15 0.71 -1.22; O -2.30 -0.99 -0.39; O 0.00 -1.31 2.22; O 0.29 2.24 -1.29; In -1.40 -2.29 1.04; In -0.56 0.57 2.83; O 2.96 0.68 0.25; In 2.36 1.85 -1.38; Zn 3.11 -1.14 0.08; Zn 2.28 1.77 1.63; O 2.21 0.03 -2.58; O -3.07 1.47 -0.55", "imaginary_wavenumber_cm⁻¹": 287}, "end": {"hydrogen_is": "H on metal", "hydrogen": [{"nearest_O_Å": 2.372, "its_metals": "Ga at 1.57 Å (3 O)", "Bader_charge_e": -0.43}]}, "end_over_the_start_eV": {"r²SCAN": 0.22, "HSE06": 0.28, "DD-PBE0": 0.29, "HISS": 0.35, "HSE06, relaxed": 0.29}, "barrier_eV": {"r²SCAN": 1.23, "HSE06": 1.18, "DD-PBE0": 1.18, "HISS": 1.16, "HSE06, relaxed": 1.2}, "barrier's_range_across_methods": {"eV": 0.07, "percent_of_their_mean": 6}, "zero-point_change_eV": -0.01, "rates": {"100 °C": {"prefactor_THz": 11.0, "log10_of_the_rate_per_second": {"r²SCAN": -3.6, "HSE06": -2.9, "DD-PBE0": -2.9, "HISS": -2.6, "HSE06, relaxed": -3.1}, "range_in_decades": 1.0, "H's_rate_over_D's": 1.3}, "250 °C": {"prefactor_THz": 11.0, "log10_of_the_rate_per_second": {"r²SCAN": 1.2, "HSE06": 1.7, "DD-PBE0": 1.7, "HISS": 1.9, "HSE06, relaxed": 1.5}, "range_in_decades": 0.7, "H's_rate_over_D's": 1.3}, "400 °C": {"prefactor_THz": 12.0, "log10_of_the_rate_per_second": {"r²SCAN": 3.9, "HSE06": 4.2, "DD-PBE0": 4.2, "HISS": 4.4, "HSE06, relaxed": 4.1}, "range_in_decades": 0.5, "H's_rate_over_D's": 1.3}}}]}], "note_on_the_runs": "A run of rough relaxations has up to four, with the time of all and the steps of the longest.", "run_times": ["rough r²SCAN relaxations of a search, in our DFT code, 16 runs (169 atoms): 95 to 597 s each on 8 vCPUs (AMD EPYC, Intel Xeon).", "rough r²SCAN bands, with their saddles and descents, in our DFT code, 34 runs (169 atoms): 185 to 2,515 s each on 8 vCPUs (AMD EPYC, Intel Xeon).", "r²SCAN saddle search and single point, in our DFT code, 6 runs (169 atoms): 309 to 355 s each on 8 vCPUs (AMD EPYC).", "single points in HSE06, DD-PBE0, HISS, with the search for lower states, in our DFT code, 10 runs (169 atoms): 39 to 97 s each on one H200.", "HSE06 saddle search and single point, in our DFT code, 5 runs (169 atoms): 27 to 44 s each on one H200.", "r²SCAN relaxation and single point, in our DFT code, 5 runs (169 atoms): 275 to 297 s each on 8 vCPUs (AMD EPYC).", "HSE06 relaxation and single point, in our DFT code, 5 runs (169 atoms): 22 to 29 s each on one H200.", "the whole cell's rough r²SCAN force constants, by finite differences, in our DFT code, 7 runs (169 atoms): 190 to 246 s each on one H200.", "the whole cell's rough r²SCAN force constants, by finite differences, in our DFT code (169 atoms): 221 s on one H100.", "single points in r²SCAN, HSE06, DD-PBE0, HISS, with the search for lower states, in our DFT code, 2 runs (169 atoms): 43 to 77 s each on one H100."]}